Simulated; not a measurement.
{"formula": "Sc6In2B", "space_group": "Fm-3m", "property": "orbital make-up of the electronic states", "method": {"name": "r²SCAN, with Löwdin's projections of the states", "program": "our DFT code", "known_error": "In our tests on 61 crystals, our DFT code and VASP agreed within 0.05 eV on a centre and 1 point on a share nine times in ten, but another choice of orbitals often changes a share by 10 to 60% of itself, and typically moves a centre by 0.1 eV, or by 0.3 for an early metal's d and 0.7 for a metal's p."}, "notes": ["Our DFT code projects the states on free atoms' orbitals, made orthogonal by Löwdin's method, and our own script averages over energy, so counts and shares are approximate.", "A shell's centre is the mean energy of the middle 80% of its filled states, over all its element's atoms, and its marks are the means around their 10% and 90% points. Its count includes its share of the bonds, so a formally empty shell has one too.", "Energies are from the Fermi level, and states are counted down to −17 eV. A shell may have gaps between its marks, so its centre is a mean and needn't be a level. Weight in a distant band can pull a mark far out, and the centre too.", "Densities of states are of both spins, and are converged to about 5%, except beside narrow peaks and in dips. Those at the Fermi level are averaged over about 0.1 eV, so beside a steep edge they take in its tail.", "The rest of the states lies in shells that aren't named, such as most elements' outer s, or in no orbital, as between the atoms. Most metals' empty p shells aren't projected on, so their neighbours' counts and shares take in part of that weight.", "The d shell of Sc is wide enough to take in part of the neighbours' states, so its weight in the filled states and at the Fermi level can be too high.", "These states are calculated without spin–orbit coupling, which would split In 5p."], "values": {"filled_shells": {"Sc 3d": {"electrons_per_atom": 1.8, "centre_eV": -1.56, "lower_mark_eV": -4.4, "upper_mark_eV": -0.5}, "In 5s": {"electrons_per_atom": 1.3, "centre_eV": -5.83, "lower_mark_eV": -6.7, "upper_mark_eV": -3.9}, "In 5p": {"electrons_per_atom": 2.9, "centre_eV": -1.85, "lower_mark_eV": -3.7, "upper_mark_eV": -0.9}, "B 2p": {"electrons_per_atom": 2.8, "centre_eV": -2.03, "lower_mark_eV": -3.4, "upper_mark_eV": -1.1}}, "states_at_the_fermi_level_per_eV_per_atom": 0.74, "mean_states_per_eV_per_atom_in_ranges_from_the_fermi_level": {"−1.5 to 0 eV": 0.85, "−0.3 to 0 eV": 0.37, "0 to 0.3 eV": 1.1, "0 to 1.5 eV": 1.0}, "shares_at_the_fermi_level_percent": {"Sc 3d": 90, "In 5p": 3, "the rest": 6}, "states_at_the_fermi_level_per_eV_per_atom_of_its_element": {"Sc 3d": 1.0, "In 5s": 0.002, "In 5p": 0.1, "B 2p": 0.032}}, "structure": {"cell": {"a": 9.204}, "sites": [["Sc", "24e", 0.2482, 0, 0], ["In", "8c", 0.25, 0.25, 0.25], ["B", "4a", 0, 0, 0]], "relaxed_in": "r²SCAN", "starting_structure": "a calculated one from the Alexandria database"}, "ground_state": {"method": "r²SCAN", "program": "our DFT code", "energy_above_hull_meV_per_atom": 0, "magnetic_order": "none"}, "notes_on_the_results": {"notes": ["Within 1.5 eV of the Fermi level the density of states, per eV and atom and averaged over about 0.1 eV, is highest (1.82) at −0.95 eV. It stays above half of that from −1.58 to −0.83 eV, which reaches beyond those 1.5 eV. Within 1.5 eV of the Fermi level it is lowest (0.055) at −0.40 eV."]}, "run_times": {"this_property": ["Our DFT code, r²SCAN single point with density of states (9 atoms, 7×7×7 k-mesh, 13×13×13 k-mesh for the density of states): 25 s on 4 vCPUs (AMD EPYC)."]}}